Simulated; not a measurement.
{"formula": "Ra3Bi2MgO9", "space_group": "P-3m1", "property": "optical response and colour of a metal", "method": {"name": "r²SCAN", "program": "dft", "known_error": "In our tests on 21 metals, its reflectance near 633 nm missed the measured one by 4 percentage points in the median, but by 19 to 28 in copper, TiN and AuAl₂, and in an earlier test by 38 in VN."}, "notes": ["The spectrum is that of independent particles, without local fields or spin–orbit coupling. The free electrons' damping isn't calculated, but taken as 0.1 eV. The transitions between bands are smeared by 0.1 eV, and their lifetimes, which would smooth peaks and dips, are left out.", "A reflectance is a flat surface's at normal incidence, and the colour is that of its mirror reflection in daylight. They and ε are means over polarisations. The film is free-standing and has that mean ε, and the sunlight is AM1.5G. The sphere is far smaller than the wavelength, and a value for a range is a mean over photon energy.", "The remaining notes are on the crystal's structure and ground state.", "Nearly all the compounds of Ra from which the hull is built are copies of like elements' compounds, so a missing competing phase is likelier than usual."], "caution": "Some of these results are doubtful; see the notes after them.", "values": {"unscreened_plasma_energy_of_free_electrons_eV": null, "polarisation_of_plasmon_and_onset": "none, as they are those of the mean ε", "lowest_plasmon_eV": null, "interband_onset_eV": null, "reflectance_percent": {"450 nm": 14, "550 nm": 14, "633 nm": 15, "650 nm": 15}, "permittivity_at_633_nm": {"ε1": 4.5, "ε2": 1.7}, "interband_ε2": {"0.5 eV": 2.4, "0.75 eV": 2.2, "1 eV": 2.1, "1.25 eV": 2.0, "1.5 eV": 2.0, "2 eV": 1.7, "3 eV": 1.2, "5 eV": 2.0}, "colour_CIELAB": {"L*": 45, "a*": 0, "b*": 1, "C*": 1}, "sunlight_absorbed_by_an_opaque_piece_percent": 84, "daylight_through_a_10_nm_film_percent": 82, "width_of_hyperbolic_range_eV": 0.0, "absorption_of_a_small_sphere_in_water_um2_per_um3": {"400 to 700 nm": 5.8, "700 to 1350 nm": 3.8}, "mean_interband_ε2_from_800_to_2500_nm": 2.1}, "structure": {"cell": {"a": 6.013, "c": 7.377}, "sites": [["Ra", "1a", 0, 0, 0], ["Ra", "2d", "1/3", "2/3", 0.3392], ["Bi", "2d", "1/3", "2/3", 0.8216], ["Mg", "1b", 0, 0, 0.5], ["O", "3e", 0.5, 0, 0], ["O", "6i", 0.1669, 0.8331, 0.6691]], "relaxed_in": "r²SCAN", "starting_structure": "a guess, made by putting other elements into another crystal's structure, with its cell estimated from like compounds, by learned potentials and a fit to DFT's volumes"}, "ground_state": {"method": "r²SCAN", "program": "dft", "energy_above_hull_meV_per_atom": 0, "magnetic_order": "none"}, "notes_on_the_results": {"notes": ["In this method it is a semimetal, whose few free carriers depend on how the Fermi level is smeared. Their plasma energy comes out about 0.4 eV (0.4 across c and 0.5 along c), which is too rough to count as a value, and the plasmon gets none either.", "Up to 8 eV, the mean ε₂ of the transitions between bands has local peaks of 2.4 at 3.8 eV and 3.2 at 6.1 eV. It is already over 1 at 0.3 eV, the lowest energy that is looked at, so no onset is given.", "Between 0.5 and 5 eV, a small sphere of it in water absorbs with its most prominent peak at 3.87 eV, where its cross-section for each volume is 15 μm² per μm³ and ε is 4.1 + 2.3i. The sphere's plasmon needs ε₁ near −3.5 and a small ε₂.", "The remaining notes are on the crystal's structure and ground state.", "The ground state's bands, in r²SCAN, touch or overlap only slightly, and that functional can close a real gap.", "Spin–orbit coupling takes the ground state's density of states at the Fermi level from 0.04 to 0.00 per eV per atom."]}, "run_times": {"this_property": ["r²SCAN single point with independent-particle optics (15 atoms, 288 k-points, 85 empty bands, k·p interpolation between the k-points): 72 min on 4 vCPUs (Intel Xeon)."]}}